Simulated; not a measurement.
{"formula": "Na4Ga3Ge3O12(BH4)", "space_group": "P-43n", "property": "electric field gradients and quadrupole couplings", "method": {"name": "r²SCAN", "program": "dft", "known_error": "In our tests on 74 crystals, 83 quadrupole couplings of various elements lay typically 10% from the measured ones, and within 25% four times in five, though small ones can be far off."}, "notes": ["The gradients are for atoms at rest. Vzz is the tensor's principal value of largest size. A coupling is the size of eQVzz/h, for the isotope's tabulated quadrupole moment Q (Stone, IAEA, INDC(NDS)-0833, 2021).", "Our tests had no ²H. Where water or a CH₃, NH₃ or NH₄ group turns, a measured coupling is an average, and can be far smaller.", "The remaining notes are on the crystal's structure and ground state.", "The gap in r²SCAN is typically 20 to 30% too narrow, by our tests."], "structure": {"cell": {"a": 9.098}, "sites": [["Na", "8e", 0.1676, 0.1676, 0.1676], ["Ga", "6c", 0.25, 0.5, 0], ["Ge", "6d", 0.25, 0, 0.5], ["H", "8e", 0.4224, 0.4224, 0.4224], ["B", "2a", 0, 0, 0], ["O", "24i", 0.0836, 0.362, 0.6452]], "relaxed_in": "r²SCAN", "starting_structure": "a calculated one from the Materials Project"}, "values": {"sites": {"Na": {"Vzz_1e21_V_per_m2": 0.134, "asymmetry": 0.0, "isotope": "23Na", "quadrupole_coupling_size_MHz": 0.337, "highest_NQR_line_MHz": 0.168}, "Ga": {"Vzz_1e21_V_per_m2": -0.47, "asymmetry": 0.0, "Vzz_axis": "along ⟨100⟩", "isotope": "69Ga", "quadrupole_coupling_size_MHz": 1.95, "highest_NQR_line_MHz": 0.974}, "Ge": {"Vzz_1e21_V_per_m2": 0.36, "asymmetry": 0.0, "isotope": "73Ge", "quadrupole_coupling_size_MHz": 1.71, "highest_NQR_line_MHz": 0.286}, "H": {"Vzz_1e21_V_per_m2": 1.72, "asymmetry": 0.0, "isotope": "2H", "quadrupole_coupling_size_MHz": 0.119, "highest_NQR_line_MHz": 0.089}, "B": {"Vzz_1e21_V_per_m2": 0.0}, "O": {"Vzz_1e21_V_per_m2": 9.97, "asymmetry": 0.56, "isotope": "17O", "quadrupole_coupling_size_MHz": 6.17, "highest_NQR_line_MHz": 1.75}}}, "ground_state": {"method": "r²SCAN", "program": "dft", "energy_above_hull_meV_per_atom": 78, "magnetic_order": "none"}, "notes_on_the_results": {"notes": ["Among the atoms of Ga, Vzz lies along 3 different directions.", "By Löwdin's projections, Ga's p orbital along the axis of Vzz holds 0.41 electrons, and the two across it 0.41 each on average. These counts move charge from anions to cations, so they compare only between sites with like neighbours, and to about 0.03 electron. In our tests an imbalance of under 0.2 electron followed the gradient poorly."]}, "run_times": {"this_property": ["r²SCAN single point with electric field gradients (54 atoms, 54 k-points): 24 s on 16 vCPUs (Intel Xeon).", "r²SCAN single point (54 atoms, 54 k-points): 34 s on 16 vCPUs (Intel Xeon).", "Together these used 15 vCPU-minutes."]}}